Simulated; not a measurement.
{"material": "amorphous SiO₂/largely crystalline HfO₂ with an oxide layer of 75% Ba and 25% Ca", "family": "dipole layers between amorphous silica and largely crystalline hafnia", "design": {"dopant": "Ca", "codopant": "Ba", "share": 75}, "added_cations_1e14_per_cm2": {"Ba": 5.44, "Ca": 1.81}, "method": "Learned potentials made this structure. NEP89 quenched the two films, and PET-MAD relaxed them, and then, with every mass set to 25 u, melted the middle of the stack at 5000 K, held it at 3200 K for 4.5 ps, cooled it to 1400 K in 9 ps and then to 100 K, and relaxed it. r²SCAN at 500 eV (PAW, Γ point, dipole correction) then relaxed it for up to 12 steps, towards 0.12 eV/Å. Atoms tagged 0 stayed where the potentials put them, and those tagged 2 moved as one body. The undoped stacks' and crystalline oxides' values were calculated beforehand in the DFT code, with the same PAW files. A threshold shift is the vacuum step of a blank, which is the same stack with a layer of HfO₂, less this stack's.", "check_against_measurements": "This method missed its check: for six elements, differences between mean shifts were 0.32 V off, where 0.25 was allowed and predicting no change gives 0.44. That supports a large change's direction, and not its size. The other quantities are unchecked. No measured shift was compared for Ba. No measured shift was compared for Ca.", "limits": "There is no silicon channel, gate metal or fixed charge, and the layer was put at the interface by hand. The potentials have no explicit long-range electrostatics. PET-MAD's energies favour large dipoles more than r²SCAN's do, so it probably exaggerates differences between layers. The slab's free faces can set its gap. The melt's height is fixed by an assumed volume for each oxide, which the added thickness mostly repeats.", "note": "This is one small glass. Its step scatters from glass to glass by 0.6 to 1.2 V, depending on the layer, so only the mean of many is a prediction. A state's shares are as the DFT code divides it among the atoms, and another division would give other shares.", "zero_of_the_shifts": "The blank only adds HfO₂ to HfO₂, which should shift nothing, yet its vacuum step lies 0.26 ± 0.05 V from that of the stack with no layer, for an unknown cause. So the zero of these shifts is unsure by about that much, and those from the blank were mostly more negative than the measured ones.", "threshold_shift_of_all_cells_V": {"mean": -1.33, "standard_error": 0.085, "cells": 128, "mean_from_the_stack_with_no_layer": -1.065}, "r2SCAN": {"vacuum_step_hafnia_less_silica_eV": 0.011, "slab_gap_eV": 3.546, "highest_filled_state_shares": {"Si": 0.0, "O": 0.89, "Hf": 0.01, "Ba": 0.07, "Ca": 0.02}, "lowest_empty_state_shares": {"Si": 0.08, "O": 0.55, "Hf": 0.01, "Ba": 0.36, "Ca": 0.0}, "threshold_shift_V": -1.705, "largest_force_left_eV_per_angstrom": 0.099, "dopants": {"Ba": {"effective_coordination_number": 4.87, "oxygen_bond_angstrom": 2.653, "share_of_its_oxygens_on_Si": 0.59, "share_of_its_oxygens_on_Hf": 0.5}, "Ca": {"effective_coordination_number": 4.92, "oxygen_bond_angstrom": 2.276, "share_of_its_oxygens_on_Si": 0.22, "share_of_its_oxygens_on_Hf": 0.67}}, "Si_O_Si_bridges": 43, "oxygens_on_one_Si": 10, "O_O_bonds": 0}, "structure_from_the_learned_potentials": {"cell_angstrom": [10.5, 10.5, 29.0], "elements": "Si O O O O O Si O O O O O Si Si O Si O O O Si O O O Si O Si Si Si O O Si Si O Si Si Si O O O Si Si O Si O O Si O O O O O Si O Si O O O O Si O Si O Si O O O O O O O O O O O O O O O Hf Hf O O O O O Hf Hf Hf Hf O O O O O O O Hf O Hf Hf O Hf O Hf Hf O O O O O Hf O O O O O O Hf O O O Hf O O Hf Hf O Hf O O Hf O Hf Hf O Hf O O O O O O Hf Hf Ba Ba Ca O O Ba Ba Ca Ba Ba O O O O O O", "tags": "1101111100111111100001001000011101100010000010000010101010100010111001111112221212212121112122112122222122211121121221121211111222122122111222111111111111111111", "positions_angstrom": [[10.046, 2.215, 11.635], [9.92, 4.279, 14.623], [5.498, 1.942, 7.583], [5.462, 8.398, 11.72], [6.666, 3.237, 13.486], [3.661, 8.022, 9.666], [2.678, 6.83, 9.232], [10.466, 6.308, 13.008], [8.62, 5.064, 6.484], [3.021, 6.167, 7.79], [2.045, 0.118, 14.257], [7.267, 3.822, 10.873], [4.956, 8.806, 10.235], [7.013, 2.7, 12.036], [4.592, 6.088, 12.452], [3.22, 0.276, 15.458], [5.336, 5.429, 10.083], [2.45, 4.68, 5.581], [6.457, 4.384, 7.813], [3.416, 8.642, 6.045], [3.221, 0.674, 7.223], [7.96, 5.802, 9.193], [1.993, 8.897, 6.841], [6.089, 3.212, 6.761], [3.146, 0.982, 12.076], [8.752, 9.887, 7.106], [2.376, 6.126, 6.275], [6.188, 8.374, 7.596], [5.011, 3.895, 5.758], [3.776, 2.0, 9.687], [4.116, 5.081, 11.166], [4.344, 1.286, 11.028], [9.232, 0.253, 5.806], [6.933, 5.317, 10.4], [0.346, 4.736, 13.377], [0.744, 7.982, 7.367], [3.233, 3.182, 7.576], [9.786, 8.64, 7.278], [1.147, 7.505, 8.936], [7.53, 5.58, 7.6], [8.826, 3.444, 6.385], [0.48, 1.343, 7.424], [0.002, 1.269, 5.864], [3.533, 9.895, 5.014], [2.757, 5.749, 10.44], [3.462, 3.5, 5.977], [7.404, 2.807, 5.914], [4.726, 8.61, 6.978], [8.807, 0.345, 8.425], [3.287, 2.171, 5.07], [2.507, 1.453, 16.398], [3.953, 1.818, 8.125], [0.463, 1.112, 12.416], [2.821, 0.724, 5.617], [1.534, 9.201, 12.105], [9.991, 2.781, 5.457], [5.849, 1.61, 11.596], [9.069, 2.975, 7.927], [5.937, 7.043, 12.509], [6.768, 6.92, 7.178], [9.789, 1.638, 8.484], [0.836, 6.633, 6.437], [1.817, 0.185, 12.631], [7.237, 9.408, 6.932], [4.638, 10.345, 10.279], [10.224, 1.919, 10.017], [10.494, 3.71, 12.069], [3.229, 7.18, 5.364], [1.272, 0.677, 5.103], [7.182, 6.389, 11.636], [4.032, 3.628, 11.727], [6.184, 8.509, 9.201], [0.869, 5.375, 20.237], [7.435, 5.59, 16.293], [9.128, 1.863, 20.273], [10.007, 5.313, 23.936], [1.95, 5.319, 23.976], [7.518, 3.571, 22.168], [10.064, 3.702, 19.81], [0.802, 0.064, 23.556], [0.989, 6.646, 18.054], [10.045, 3.563, 21.979], [1.952, 8.813, 23.976], [8.011, 1.539, 15.942], [4.752, 5.325, 23.917], [10.002, 10.461, 19.822], [3.383, 8.818, 22.441], [7.473, 5.284, 18.525], [2.295, 5.257, 18.796], [8.71, 10.342, 18.275], [4.754, 1.824, 23.919], [0.817, 8.78, 16.448], [10.044, 7.065, 21.98], [4.793, 7.07, 21.959], [0.83, 8.843, 19.488], [6.31, 3.72, 18.121], [8.635, 5.321, 22.464], [3.454, 7.035, 18.316], [8.635, 1.821, 22.463], [0.803, 7.066, 23.558], [7.52, 7.073, 22.168], [6.043, 0.073, 23.551], [4.752, 8.822, 23.915], [2.17, 8.633, 17.841], [0.804, 3.565, 23.558], [2.264, 0.065, 22.158], [4.792, 3.568, 21.963], [3.437, 1.863, 20.274], [6.404, 7.473, 13.97], [3.61, 5.356, 20.319], [6.045, 3.572, 23.551], [1.16, 3.509, 18.562], [3.63, 3.664, 18.262], [7.192, 5.323, 23.98], [4.371, 6.124, 15.525], [2.267, 3.568, 22.161], [10.008, 8.821, 23.935], [7.594, 8.676, 18.353], [6.091, 5.336, 20.057], [1.954, 1.814, 23.975], [3.263, 10.429, 18.463], [6.045, 7.073, 23.548], [8.818, 5.337, 20.279], [8.818, 7.052, 18.31], [4.868, 7.099, 19.791], [6.035, 6.938, 15.996], [5.888, 1.599, 19.579], [3.384, 1.818, 22.444], [7.195, 1.824, 23.986], [7.517, 0.074, 22.169], [5.06, 3.52, 19.709], [7.192, 8.824, 23.981], [3.383, 5.32, 22.443], [2.465, 1.881, 18.386], [2.264, 7.068, 22.156], [8.635, 8.824, 22.462], [7.097, 8.738, 16.418], [8.953, 3.868, 18.162], [6.16, 6.956, 18.118], [4.791, 0.071, 21.962], [10.012, 1.815, 23.932], [10.043, 0.061, 21.977], [10.261, 7.078, 19.791], [4.66, 0.021, 19.894], [10.023, 7.809, 11.232], [10.378, 0.685, 16.066], [7.957, 3.608, 15.272], [1.896, 4.813, 13.806], [3.405, 9.287, 16.098], [9.898, 6.623, 15.933], [2.608, 7.386, 14.08], [7.649, 1.897, 18.152], [4.036, 3.601, 14.414], [6.742, 0.036, 14.44], [6.028, 9.043, 19.536], [0.716, 0.955, 18.621], [4.541, 0.932, 14.861], [8.475, 1.89, 12.048], [8.852, 8.724, 20.325], [3.663, 8.719, 20.41]]}, "structure_after_r2SCAN": {"cell_angstrom": [10.5, 10.5, 29.0], "elements": "Si O O O O O Si O O O O O Si Si O Si O O O Si O O O Si O Si Si Si O O Si Si O Si Si Si O O O Si Si O Si O O Si O O O O O Si O Si O O O O Si O Si O Si O O O O O O O O O O O O O O O Hf Hf O O O O O Hf Hf Hf Hf O O O O O O O Hf O Hf Hf O Hf O Hf Hf O O O O O Hf O O O O O O Hf O O O Hf O O Hf Hf O Hf O O Hf O Hf Hf O Hf O O O O O O Hf Hf Ba Ba Ca O O Ba Ba Ca Ba Ba O O O O O O", "tags": "1101111100111111100001001000011101100010000010000010101010100010111001111112221212212121112122112122222122211121121221121211111222122122111222111111111111111111", "positions_angstrom": [[9.936, 2.147, 11.621], [9.833, 4.124, 14.554], [5.498, 1.942, 7.583], [5.425, 8.282, 11.696], [6.583, 3.309, 13.386], [3.626, 7.965, 9.688], [2.645, 6.786, 9.237], [10.363, 6.203, 12.994], [8.62, 5.064, 6.484], [3.021, 6.167, 7.79], [1.896, -0.27, 14.057], [7.191, 3.67, 10.744], [4.9, 8.79, 10.248], [6.929, 2.637, 12.001], [4.49, 5.947, 12.343], [3.008, -0.016, 15.295], [5.255, 5.282, 10.001], [2.45, 4.68, 5.581], [6.457, 4.384, 7.813], [3.416, 8.642, 6.045], [3.221, 0.674, 7.223], [7.933, 5.759, 9.195], [1.993, 8.897, 6.841], [6.089, 3.212, 6.761], [2.958, 0.938, 12.021], [8.752, 9.887, 7.106], [2.376, 6.126, 6.275], [6.188, 8.374, 7.596], [5.011, 3.895, 5.758], [3.729, 1.933, 9.664], [4.033, 4.932, 11.087], [4.224, 1.308, 11.073], [9.232, 0.253, 5.806], [6.851, 5.178, 10.33], [0.238, 4.612, 13.31], [0.744, 7.982, 7.367], [3.233, 3.182, 7.576], [9.786, 8.64, 7.278], [1.124, 7.466, 8.92], [7.53, 5.58, 7.6], [8.826, 3.444, 6.385], [0.48, 1.343, 7.424], [0.002, 1.269, 5.864], [3.533, 9.895, 5.014], [2.68, 5.645, 10.387], [3.462, 3.5, 5.977], [7.404, 2.807, 5.914], [4.726, 8.61, 6.978], [8.807, 0.345, 8.425], [3.287, 2.171, 5.07], [2.205, 1.137, 16.175], [3.953, 1.818, 8.125], [0.334, 1.074, 12.452], [2.821, 0.724, 5.617], [1.282, 9.169, 11.775], [9.991, 2.781, 5.457], [5.748, 1.538, 11.649], [9.069, 2.975, 7.927], [5.837, 6.878, 12.433], [6.768, 6.92, 7.178], [9.789, 1.638, 8.484], [0.836, 6.633, 6.437], [1.643, 0.058, 12.475], [7.237, 9.408, 6.932], [4.547, 10.308, 10.378], [10.202, 1.872, 10.016], [10.33, 3.669, 11.972], [3.229, 7.18, 5.364], [1.272, 0.677, 5.103], [7.087, 6.228, 11.576], [3.954, 3.458, 11.62], [6.132, 8.533, 9.196], [0.48, 5.05, 19.985], [7.107, 5.314, 16.111], [8.732, 1.544, 20.01], [9.604, 4.985, 23.68], [1.547, 4.991, 23.719], [7.115, 3.243, 21.911], [9.677, 3.374, 19.55], [0.399, -0.265, 23.299], [0.624, 6.36, 17.823], [9.641, 3.234, 21.722], [1.548, 8.484, 23.719], [7.768, 1.253, 15.693], [4.348, 4.997, 23.66], [9.643, 10.157, 19.575], [2.979, 8.489, 22.184], [7.105, 4.964, 18.302], [1.903, 4.935, 18.545], [8.369, 10.027, 18.034], [4.35, 1.496, 23.662], [0.597, 8.515, 16.208], [9.641, 6.737, 21.723], [4.39, 6.741, 21.702], [0.452, 8.532, 19.254], [5.94, 3.4, 17.876], [8.232, 4.992, 22.207], [3.109, 6.694, 18.054], [8.231, 1.492, 22.206], [0.399, 6.737, 23.301], [7.117, 6.744, 21.911], [5.64, -0.255, 23.294], [4.349, 8.494, 23.658], [1.865, 8.325, 17.677], [0.4, 3.236, 23.301], [1.861, -0.263, 21.901], [4.389, 3.24, 21.706], [3.057, 1.557, 20.023], [6.312, 7.275, 13.889], [3.218, 5.023, 20.06], [5.641, 3.244, 23.294], [0.785, 3.187, 18.324], [3.258, 3.357, 17.99], [6.789, 4.994, 23.724], [4.111, 5.928, 15.282], [1.863, 3.24, 21.904], [9.604, 8.493, 23.678], [7.245, 8.373, 18.217], [5.705, 5.008, 19.821], [1.55, 1.486, 23.718], [2.882, 10.128, 18.243], [5.641, 6.744, 23.291], [8.432, 4.993, 20.025], [8.458, 6.742, 18.1], [4.481, 6.776, 19.558], [5.755, 6.704, 15.843], [5.504, 1.282, 19.329], [2.98, 1.489, 22.187], [6.791, 1.496, 23.729], [7.113, -0.254, 21.912], [4.675, 3.211, 19.458], [6.788, 8.496, 23.724], [2.979, 4.992, 22.186], [2.104, 1.58, 18.153], [1.86, 6.74, 21.899], [8.231, 8.495, 22.205], [6.802, 8.491, 16.268], [8.582, 3.538, 17.885], [5.825, 6.672, 17.938], [4.388, -0.258, 21.705], [9.608, 1.486, 23.675], [9.639, -0.267, 21.72], [9.896, 6.761, 19.557], [4.289, -0.293, 19.658], [9.889, 7.562, 11.088], [10.11, 0.381, 15.818], [7.87, 3.381, 15.214], [1.806, 4.625, 13.63], [3.225, 9.001, 15.935], [9.532, 6.501, 15.726], [2.38, 7.237, 13.948], [7.276, 1.559, 17.91], [3.899, 3.426, 14.394], [6.478, -0.262, 14.281], [5.646, 8.73, 19.359], [0.353, 0.657, 18.382], [4.316, 0.693, 14.724], [8.371, 1.797, 12.009], [8.472, 8.414, 20.078], [3.246, 8.386, 20.13]]}, "run_times": ["melt and quench of 2 cells with the learned potential PET-MAD, 64 runs (160 atoms): 2,040 to 4,809 s each on 4 vCPUs (AMD EPYC, Intel Xeon).", "r²SCAN relaxation, 128 runs (160 atoms): 93 to 1,182 s each on 16 vCPUs (AMD EPYC, Intel Xeon).", "HSE06 single point, 4 runs (160 atoms): 399 to 710 s each on 16 vCPUs (AMD EPYC, Intel Xeon)."]}